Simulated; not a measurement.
{"formula": "C15H17NO5S2", "space_group": "P2_1", "property": "spin–orbit splittings at the band edges", "method": {"name": "r²SCAN with spin–orbit coupling", "program": "dft", "known_error": "In our tests on 11 semiconductors with no atom heavier than tellurium, r²SCAN's split-off energies were typically 5% under the measured ones (in Carrier and Wei, arXiv:cond-mat/0403409), while its gaps are usually too narrow, and its spin splittings have had only one test against measurement (Sakano et al., arXiv:1205.3005)."}, "notes": ["The bands, and so the gap, were made self-consistent with spin–orbit coupling, with no atom moved.", "Coordinates of k are in the reciprocal axes of the conventional cell.", "The remaining notes are on the crystal's structure and ground state.", "In a crystal of molecules, the gap in r²SCAN+rVV10 was typically 35 to 45% narrower than by G₀W₀ in our tests."], "values": {"r²SCAN_gap_without_the_coupling_eV": 2.32, "r²SCAN_gap_with_the_coupling_eV": 2.32, "valence_top_at": "zone-boundary point k = (0.5, 0, −0.5)", "conduction_bottom_at": "near k = (0.5, 0.46, −0.5)", "valence_spin_splitting_meV": 0, "valence_spin_splitting_coefficient_α_eV_Å": "under 0.05", "conduction_spin_splitting_meV": 0}, "structure": {"cell": {"a": 10.103, "b": 5.089, "c": 15.186, "beta": 100.41}, "sites": [["C", "2a", 0.0015, 0, 0.4118], ["C", "2a", 0.1085, 0.5182, 0.107], ["C", "2a", 0.1305, 0.4478, 0.0231], ["C", "2a", 0.1714, 0.7418, 0.1492], ["C", "2a", 0.1677, 0.3899, 0.3698], ["C", "2a", 0.2165, 0.5984, 0.9801], ["C", "2a", 0.2432, 0.5409, 0.8937], ["C", "2a", 0.258, 0.8918, 0.1088], ["C", "2a", 0.2801, 0.8184, 0.0247], ["C", "2a", 0.3108, 0.8866, 0.5672], ["C", "2a", 0.3283, 0.6915, 0.855], ["C", "2a", 0.3464, 0.6236, 0.7625], ["C", "2a", 0.3957, 0.9144, 0.9033], ["C", "2a", 0.4316, 0.764, 0.629], ["C", "2a", 0.4383, 0.386, 0.388], ["H", "2a", 0.0069, 0.5869, 0.5237], ["H", "2a", 0.0431, 0.3997, 0.1404], ["H", "2a", 0.0858, 0.3773, 0.6122], ["H", "2a", 0.093, 0.884, 0.4188], ["H", "2a", 0.082, 0.2767, 0.9892], ["H", "2a", 0.154, 0.7995, 0.2148], ["H", "2a", 0.1715, 0.5957, 0.3503], ["H", "2a", 0.1941, 0.3686, 0.4426], ["H", "2a", 0.1942, 0.3753, 0.856], ["H", "2a", 0.2187, 0.8059, 0.5851], ["H", "2a", 0.3088, 0.0629, 0.1412], ["H", "2a", 0.3015, 0.229, 0.6294], ["H", "2a", 0.3151, 0.8332, 0.4981], ["H", "2a", 0.4317, 0.5541, 0.6137], ["H", "2a", 0.4284, 0.3574, 0.4579], ["H", "2a", 0.4308, 0.5952, 0.3712], ["H", "2a", 0.4577, 0.9508, 0.7592], ["O", "2a", 0.292, 0.4239, 0.7255], ["O", "2a", 0.3011, 0.944, 0.3487], ["O", "2a", 0.31, 0.1648, 0.5699], ["O", "2a", 0.3652, 0.9686, 0.9863], ["O", "2a", 0.4757, 0.0621, 0.878], ["N", "2a", 0.4202, 0.7907, 0.7227], ["S", "2a", 0.0043, 0.253, 0.3286], ["S", "2a", 0.2959, 0.2268, 0.3195]], "relaxed_in": "r²SCAN+rVV10", "starting_structure": "a measured one from the Crystallography Open Database"}, "ground_state": {"method": "r²SCAN+rVV10", "program": "dft", "energy_above_hull_meV_per_atom": 208, "magnetic_order": "none"}, "notes_on_the_results": {"notes": ["Without the coupling, neither edge is a threefold level that lies clear of the other bands, so no split-off energy is given.", "Spins at the valence edge: the band's two branches lie within 1 meV of each other. Near the zone-boundary point k = (0.5, 0, −0.5) they have no splitting that is linear in k, or one with a coefficient under 0.05 eV Å.", "Spins at the conduction edge: the band's two branches lie within 1 meV of each other. The edge lies 0.051 Å⁻¹ from the zone-boundary point k = (0.5, 0.5, −0.5), where time reversal makes them meet, and 2.9 meV lower than the band there. That is more than the splitting, so the edge has been moved by something else, and no linear coefficient describes it.", "The remaining notes are on the crystal's structure and ground state.", "Its volume ends 7% smaller than in the measured structure from which it began. The calculation leaves out thermal and zero-point expansion."]}, "run_times": {"this_property": ["r²SCAN single point, 2 runs (80 atoms): 9 s (16 k-points) and 22 s (48 k-points) on 16 vCPUs (AMD EPYC).", "r²SCAN single point with band energies, 3 runs (80 atoms, 16 k-points): from 26 s (bands at 45 k-points) to 30 s (bands at 38 k-points) on 16 vCPUs (AMD EPYC), summing to 82 s.", "r²SCAN+SOC single point with band energies (80 atoms, 16 k-points, with a search for the band edges over many further k-points): 2.3 min on 16 vCPUs (AMD EPYC).", "Together these used 67 vCPU-minutes."]}}